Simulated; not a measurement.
{"step": "TiH(NH2)Cl* → TiH(NH2)* + Cl*", "face": "TiN(100)", "about": "Part of a network of reactions for the thermal atomic layer deposition of TiN on itself. The slab was cut from the crystal at rev-vdW-DF2's lattice (a = 4.230 Å), and is 6.4 Å thick, with its lowest 50% of atoms held and N and Ti outermost. In rev-vdW-DF2 it had the lowest surface energy of 6 endings with the film's own formula, of 6 low-index faces that aren't polar, each in its smallest cell. In rev-vdW-DF2's tests of this slab with Cl, CO and an adatom, a finer k-mesh than the energies' moved an energy of adsorption by up to 0.03 eV (1.4%), a wider cell (where the site was the same) by 0.010 eV (0.5%), and more held layers by 0.12 eV (6.2%), where the percentages are of those energies' mean size. Its low work function can bring the program's warning of density in the vacuum, but 7.5 Å more vacuum moved the energies of NH₃, NH₂ and Br by under 0.001 eV (0.1% of their binding). Vibrations are taken on a rigid slab, so by the reduced mass the stretch of a bond to one of its N, other than H's, can be a quarter or more too low.", "method": "Plane-wave PAW DFT in our DFT code. rev-vdW-DF2 made the structures and vibrations, from starts that learned potentials proposed, and r²SCAN+rVV10, optB88-vdW and RPBE are single points on those structures. optB88-vdW is close kin to rev-vdW-DF2, so their agreement shows little, and RPBE has no dispersion, so it binds large fragments too weakly. A star marks what is adsorbed. Each fragment is alone in its cell on a clean face, where a film that grows is crowded and rough. Energies are electronic, with no zero-point energy unless they say so. The slab is Ti48N48, with its lowest 48 atoms held, in a cell of 1.07 nm² by 22.5 Å, with a dipole correction. Its k-mesh is 2×2 shifted for structures and 3×3 for energies, which are extrapolated from a Gaussian smearing of 0.2 eV. Each energy had a search for lower electronic states. rev-vdW-DF2's also tested for a magnet, and the other methods have spin only where it found one. Wavenumbers are with the slab held still, so by the reduced mass the stretch of a bond to one of its atoms is too low, by up to about half where that atom is much the lighter. Reactants and products are each at their lowest found, and apart, from runs that aren't among those timed here. Atoms count as bonded within 1.22 times the sum of their covalent radii plus 0.1 Å, and hollows of different stacking aren't told apart.", "search": "The learned potential PET-MAD began 18 scans and 40 guesses with the bonds half made, and refined the lowest, which it also tried at 24 other places. Another learned potential climbed from 32 copies of the lowest tops. DFT tried 1 of the lowest paths, and a lower one may exist. Moves between sites and conformers are taken to be faster than the step. One calculator jumped between all these structures, which is the likely cause of any warning on its trajectory's energy.", "known_errors": ["Against 15 barriers of small molecules on Ru, Rh, Ir and NiAl, derived from measurements (three are those of functionals that match molecular beams, one of them RPBE), the mean absolute error was 0.41 eV (46% of the mean size) in rev-vdW-DF2, 0.50 (55%) in r²SCAN+rVV10, 0.35 (39%) in optB88-vdW and 0.16 (18%) in RPBE. On average rev-vdW-DF2 put the 7 from the gas 0.56 eV (77%) too low, the 5 splittings on the surface 0.29 eV (31%) too low and the 3 recombinations 0.28 eV (22%) too high. In rev-vdW-DF2, 29 differences between them of over 0.2 eV (0.87 on average) were 58% off, and 86% had the right sign. So rev-vdW-DF2 missed our pass mark (0.2 eV and 25%, with differences under 50% off and 85% right in sign). RPBE met it. Trends between faces are barely tested. No measured case had a halogen, a precursor or a large ligand, or was on Mo or a silicide.", "In all 26 whole reactions that were checked against tabulated enthalpies (of metal halides, carbonyls and RuO₄), all four methods put the way from the gaseous precursor to the film too far uphill, by a mean 1.6 to 1.9 eV a molecule (47% to 57% of the mean size). Their spread doesn't show this error, and how it's shared among the steps is unknown.", "A random 162 steps were searched again on PET-MAD alone, about three times as hard and from another seed. In rev-vdW-DF2 its top was over 0.1 eV lower (about 14% of a typical barrier) in 24, and that much higher in 11. Only 10 of the lower ones were converged saddles that lead to the products, and those were at most 0.5 eV lower.", "As a test of the program alone, VASP made r²SCAN+rVV10 single points on the same structures for 1099 steps of smaller fragments without spin. Its barriers differed from our DFT code's by a mean 0.004 eV (0.6% of their mean size), and by at most 0.03."], "outcome": "The top is a saddle that was converged on DFT's forces, with a negative curvature along its mode. DFT relaxations from its two sides gave the structures before and after it. Those could stop at 0.05 eV/Å, so either may be a shelf and no true minimum.", "top_above_the_reactants_eV": {"rev-vdW-DF2": 1.27, "r²SCAN+rVV10": 1.23, "optB88-vdW": 1.22, "RPBE": 1.28, "range": "0.06 eV, 5% of their mean size (0.05 eV without RPBE)"}, "reaction_energy_eV": {"rev-vdW-DF2": 1.11, "r²SCAN+rVV10": 1.03, "optB88-vdW": 1.05, "RPBE": 1.01, "range": "0.10 eV, 10% of their mean size (0.08 eV without RPBE)", "signs": "agree"}, "rates": {"about": "By transition-state theory, at kT/h over the highest in free energy of the top and the two sides, with no tunnelling, diffusion or count of equivalent paths. Where two fragments meet, a constant is per site, and is to be multiplied by both coverages. The adsorbate's atoms vibrate harmonically on a rigid slab, with imaginary modes and those under 50 cm⁻¹ raised to that, which understates the entropy of what is loosely bound.", "°C": [200, 300, 400], "forward": {"rev-vdW-DF2_zero_point_change_to_the_top_eV": -0.02, "rev-vdW-DF2_prefactor_over_the_top_at_300_°C_per_s": "4.4e+12", "log10_rate_constant_per_s": {"rev-vdW-DF2": [-0.7, 1.7, 3.3], "r²SCAN+rVV10": [-0.2, 2.0, 3.6], "optB88-vdW": [-0.1, 2.1, 3.7], "RPBE": [-0.8, 1.6, 3.2], "range": [0.7, 0.5, 0.5], "range_without_RPBE": [0.6, 0.4, 0.4]}}, "backward": {"rev-vdW-DF2_zero_point_change_to_the_top_eV": 0.0, "rev-vdW-DF2_prefactor_over_the_top_at_300_°C_per_s": "2.1e+12", "log10_rate_constant_per_s": {"rev-vdW-DF2": [10.6, 10.9, 11.1], "r²SCAN+rVV10": [10.2, 10.6, 10.8], "optB88-vdW": [10.5, 10.8, 11.1], "RPBE": [9.4, 9.9, 10.3], "range": [1.2, 1.0, 0.8], "range_without_RPBE": [0.4, 0.3, 0.3]}}}, "in_rev-vdW-DF2": {"apart": {"TiH(NH2)Cl*": "Ti to 1 N and 4 Ti; Cl to 1 Ti; H to 1 Ti; N to 1 Ti", "TiH(NH2)*": "Ti to 1 N and 4 Ti; H to 1 Ti; N to 1 Ti", "Cl*": "Cl to 1 Ti"}, "along_the_path": {"before": {"eV_against_the_top_on_the_structures_mesh": -1.04, "parting_Ti1–Cl2_Å": 2.31, "bonded": "Ti to 1 N and 4 Ti; Cl to 1 Ti; H to 1 Ti; N to 1 Ti"}, "top": {"eV_against_the_top_on_the_structures_mesh": 0.0, "parting_Ti1–Cl2_Å": 3.53, "bonded": "Ti to 1 N and 4 Ti; Cl to 2 Ti; H to 1 Ti; N to 1 Ti"}, "after": {"eV_against_the_top_on_the_structures_mesh": -0.21, "parting_Ti1–Cl2_Å": 4.73, "bonded": "Ti to 1 N and 4 Ti; Cl to 1 Ti; H to 1 Ti; N to 1 Ti"}}, "at_the_top": {"bonds_to_the_slab_Å": {"Ti1–N(s)": [1.86], "Ti1–Ti(s)": [2.85, 2.87, 2.89, 2.99], "Cl2–Ti(s)": [2.67, 2.86], "H3–Ti(s)": [1.96], "N4–Ti(s)": [2.22]}, "own_bonds_Å": {"Ti1–H3": 1.89, "Ti1–N4": 2.04, "N4–H5": 1.03, "N4–H6": 1.02}, "bader_charge_e": -0.62, "bader_charges_e": {"Ti1": 1.3, "Cl2": -0.73, "H3": -0.6, "N4": -1.31, "H5": 0.37, "H6": 0.35}, "work_function_eV": {"clean": 3.17, "with_it": 3.74}, "d_band_centre_of_the_bonded_atoms_when_clean_eV": 0.79, "largest_move_of_a_slab_atom_Å": 0.18, "wavenumbers_cm-1": "76i 35 114 150 161 180 296 354 451 530 546 592 674 995 1284 1444 3324 3440", "structure_Å": "Ti1 0.00 0.00 1.83; Cl2 3.45 -0.57 2.33; H3 -0.44 1.84 1.90; N4 0.32 -1.98 2.19; H5 1.24 -2.18 2.61; H6 -0.37 -2.60 2.61; Ti(s) -0.50 2.12 -0.04; Ti(s) 2.13 0.36 -0.03; Ti(s) -2.24 -0.47 -0.08; Ti(s) 0.35 -2.19 -0.02; N(s) -0.07 -0.03 -0.02; Ti(s) 4.48 -1.28 -0.03"}}, "run_times": ["a search for a fragment's poses with the learned potential PET-MAD (102 atoms): 615 s on 16 vCPUs (Intel Xeon).", "a search for a step's saddles with the learned potential PET-MAD (102 atoms): 382 s on 16 vCPUs (AMD EPYC).", "rev-vdW-DF2 search for a saddle and its ends in our DFT code, with the learned potential PET-MAD choosing the steps (102 atoms): 490 s on 16 vCPUs (Intel Xeon).", "rev-vdW-DF2 relaxation of a slab in our DFT code (96 atoms): 72 s on 16 vCPUs (Intel Xeon).", "rev-vdW-DF2 single point on a slab in our DFT code, with a search for lower electronic states, 3 runs (96 to 102 atoms): 50 to 1,089 s each on 16 vCPUs (AMD EPYC, Intel Xeon).", "r²SCAN+rVV10 single point on a slab in our DFT code, with a search for lower electronic states, 2 runs (96 to 102 atoms): 131 to 157 s each on 16 vCPUs (AMD EPYC).", "optB88-vdW single point on a slab in our DFT code, with a search for lower electronic states, 2 runs (96 to 102 atoms): 59 to 105 s each on 16 vCPUs (AMD EPYC, Intel Xeon).", "RPBE single point on a slab in our DFT code, with a search for lower electronic states, 2 runs (96 to 102 atoms): 47 to 76 s each on 16 vCPUs (Intel Xeon).", "searches for saddles and their ends with a learned potential, and not DFT (102 atoms): 15 s on one shared H100.", "rev-vdW-DF2 force constants of an adsorbate by finite differences in our DFT code (102 atoms): 511 s on 16 vCPUs (AMD EPYC)."]}